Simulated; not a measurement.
{"formula": "FeGe", "space_group": "P2_13", "property": "sound speeds, the Debye temperature, and rough estimates of the thermal conductivity", "method": {"name": "Christoffel's equation for sound, starting from the crystal as relaxed in vdW-DF-cx", "program": "VASP 6.6.1", "run_in": "vdW-DF-cx", "by_quantity": ["Debye temperature, longitudinal speed of sound, transverse speed of sound: vdW-DF-cx, from the elastic constants"], "in_general": "The elastic constants, from strained cells in the ground state's own method, give the speeds and the Debye temperature. Cahill's model gives the conductivity of a glass, and Slack's formula a rough one for the crystal, with no scattering calculated and the anharmonicity guessed from Poisson's ratio. In our test on 51 measured crystals, with r²SCAN's elastic constants, Slack's was typically off by a factor of 2.6, either way. The ground state's own program gives the stresses. Our own scripts fit the elastic constants to them, and apply the published formulas."}, "structure": {"cell": {"a": 4.605}, "sites": [["Fe", "4a", 0.1139, 0.1139, 0.1139], ["Ge", "4a", 0.4081, 0.4081, 0.4081]], "relaxed_in": "vdW-DF-cx", "starting_structure": "a measured one from the Crystallography Open Database"}, "values": {"longitudinal_sound_speed_of_a_polycrystal_in_km/s": 5.94, "shear_sound_speed_of_a_polycrystal_in_km/s": 3.28, "Debye_mean_of_the_sound_speeds_in_km/s": 3.65, "highest_sound_speed_in_any_direction_in_km/s": 6.08, "lowest_sound_speed_in_any_direction_in_km/s": 3.02, "acoustic_impedance_of_a_polycrystal_in_MRayl": 51.9, "Debye_temperature_from_the_elastic_constants_in_K": 472, "least_lattice_thermal_conductivity_at_300_K_by_Cahill's_model_in_W/(m_K)": 1.12, "lattice_thermal_conductivity_at_300_K_by_Slack's_formula_in_W/(m_K)": null}, "notes_on_the_results": {"notes": ["Sound, from the elastic constants by VASP's vdW-DF-cx: in a polycrystal 5.94 km/s lengthwise and 3.28 in shear, from a bulk modulus of 183 GPa, a shear modulus of 94.0 GPa and a density of 8.74 g/cm³. Its acoustic impedance is 51.9 MRayl.", "The three waves' speeds in km/s are 5.75, 3.46 and 3.46 along a. Over all directions they range from 3.02 to 6.08.", "Debye temperature: 472 K, from a mean speed of 3.65 km/s, which is over the single crystal's directions and weights the slowest waves most.", "Cahill's model gives 1.12 W/(m K) at 300 K for the conductivity that its lattice would have as a glass, which is roughly the least that it could have.", "In vdW-DF-cx it is a metal, whose electrons carry and scatter heat, so Slack's estimate is left out."]}, "run_times": {"this_calculation": ["The learned potential PET-OMat, finite-difference Hessian to precondition DFT's relaxation, 3 runs (8 atoms): 9 to 11 s each on 4 vCPUs (Intel Xeon), summing to 29 s.", "VASP, vdW-DF-cx relaxation in a fixed cell for the elastic constants, 3 runs (8 atoms, 15×15×15 k-mesh, spin-polarised): from 11 min (2 steps) to 5.0 h (5 steps) on 16 vCPUs, summing to 7.7 h.", "Together these used 123 vCPU-hours."]}}